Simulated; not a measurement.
{"formula": "Li2CoSnO4", "space_group": "P2/m", "property": "effective masses", "method": {"name": "r²SCAN+U without spin–orbit coupling or phonons, as the bare bands' conductivity masses, averaged over each edge's carriers at 300 K", "program": "The DFT code and BoltzTraP2 26.3.1", "known_error": "We have no test on magnets, whose masses depend strongly on the functional and the U."}, "notes": ["A carrier's mass is the harmonic mean over directions.", "The distance to the next band is the least at one k-point, among the states within 0.1 eV of the edge.", "The moments are held in their order, which a real crystal may have lost at 300 K. Another order, even of nearly the same energy, can halve or double a heavy mass.", "Values are capped at 50 mₑ. A heavier mass is only rough, and the interpolation's noise can make it far too light.", "These masses can depend strongly on the U, and with the same U two codes differed by a quarter in one of our tests. Real carriers in such a crystal may hop as small polarons, which are left out.", "The remaining notes are on the crystal's structure and ground state.", "In our tests on oxides, the gap in r²SCAN with a U missed measured ones by 0.5 eV on average, and was about as often too wide as too narrow.", "r²SCAN+U can choose the wrong magnetic order, or give one to a crystal that really has none."], "values": {"electron_mass_mₑ": 0.47, "electron_masses_by_direction_mₑ": {"along b": 0.4, "at 10° from c": 0.46, "at 10° from the normal to the bc plane": 0.6}, "electron_density_of_states_mass_mₑ": 0.47, "effective_density_of_conduction_states_at_300_K_per_cm3": 8e+18, "distance_to_the_next_conduction_band_of_its_spin_eV": 0.76, "hole_mass_mₑ": 2.3, "hole_masses_by_direction_mₑ": {"along b": 0.77, "at 10° from a": "over 50", "at 10° from the normal to the ab plane": "over 50"}, "hole_density_of_states_mass_mₑ": 7.5, "effective_density_of_valence_states_at_300_K_per_cm3": 5.2e+20, "distance_to_the_next_valence_band_of_its_spin_eV": 0.4}, "structure": {"cell": {"a": 5.194, "b": 3.061, "c": 5.315, "beta": 110.03}, "sites": [["Li", "1a", 0, 0, 0], ["Li", "1f", 0, 0.5, 0.5], ["Co", "1e", 0.5, 0.5, 0], ["Sn", "1g", 0.5, 0, 0.5], ["O", "2m", 0.2747, 0, 0.7474], ["O", "2n", 0.2586, 0.5, 0.2649]], "relaxed_in": "r²SCAN+U (U = 2.3 eV on Co)", "starting_structure": "a calculated one from the Materials Project"}, "ground_state": {"method": "r²SCAN+U", "program": "dft", "energy_above_hull_meV_per_atom": 17, "magnetic_order": "antiferromagnetic"}, "notes_on_the_results": {"notes": ["Holes: 0.77 mₑ along b, 190 at 10° from a and 530 at 10° from the normal to the ab plane, with a harmonic mean of 2.29. Their density-of-states mass, with all bands and valleys, is 7.53 mₑ. At the edge's own wavevector, the next band of its spin lies 0.51 eV lower. Among the states within 0.1 eV of the edge, that vertical distance falls to about 0.40 eV.", "The magnetic cell is twice as large as the crystal's primitive cell. That folds the bands, so the next band can be the same one, brought from another wavevector."]}, "run_times": {"this_property": ["r²SCAN+U single point with band energies, 5 runs (16 atoms, 216 k-points, spin-polarised): from 16 s (bands at 255 k-points) to 26 s (bands at 320 k-points) on 16 vCPUs, summing to 99 s.", "BoltzTraP2, band interpolation and Boltzmann transport (16 atoms, 8 bands, 582 irreducible k-points): 10 s on 4 vCPUs (AMD EPYC).", "Together these used 27 vCPU-minutes."]}}